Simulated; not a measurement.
{"formula": "GdAgGe", "space_group": "P-62m", "property": "relaxed structure and ground state", "method": {"name": "r²SCAN+rVV10", "program": "dft", "in_general": "The crystal is relaxed with density functional theory in a plane-wave PAW code, using r²SCAN+rVV10, with spin. That is r²SCAN, a meta-GGA functional, with the nonlocal rVV10 term for dispersion forces. DFT starts from a learned potential's guess (PET-MAD or PET-OMat) where that lies near the starting structure, and from the starting structure too where the guess goes far. A few collinear magnetic orders are tried wherever a moment survives, and the relaxation keeps the starting symmetry unless such an order lowers it. All this is at 0 K, for perfectly ordered crystals, without zero-point energy, spin–orbit coupling or a Hubbard U."}, "structure": {"cell": {"a": 7.149, "c": 4.224}, "sites": [["Gd", "3f", 0.4156, 0, 0], ["Ag", "3g", 0.7506, 0, 0.5], ["Ge", "1a", 0, 0, 0], ["Ge", "2d", "1/3", "2/3", 0.5]], "relaxed_in": "r²SCAN+rVV10", "starting_structure": "a measured one from the Crystallography Open Database", "before_relaxation": {"space_group": "P-62m", "cell": {"a": 7.165, "c": 4.234}, "sites": [["Gd", "3f", 0.4167, 0, 0], ["Ag", "3g", 0.7513, 0, 0.5], ["Ge", "1a", 0, 0, 0], ["Ge", "2d", "1/3", "2/3", 0.5]]}}, "values": {"volume_Å3_per_atom": 20.78, "density_g_per_cm3": 9.0, "formation_energy_eV_per_atom": -0.692, "cohesive_energy_eV_per_atom": 4.53, "band_gap_eV": 0.0, "magnetic_order": "antiferromagnetic", "net_spin_moment_μB_per_formula_unit": 0.0, "largest_atomic_spin_moment_μB": 7.09}, "measured": ["Measured at an unlisted temperature: a = 7.165 Å and c = 4.234 Å (Gibson et al., Journal of Alloys and Compounds, 1996; COD 1509361). The relaxed volume is 0.7% smaller. In the measured cell, the relaxed fractional coordinates put every atom within 0.01 Å of its measured place."], "notes_on_the_results": {"notes": ["Relaxed GdAgGe: space group P-62m, 9 atoms in the primitive cell, 20.78 Å³ per atom, 9.00 g/cm³", "Neighbours: Gd has 5 Ge (1 at 2.97 and 4 at 3.01 Å), 6 Ag (2 at 3.19 and 4 at 3.34 Å) and 4 Gd at 3.72 Å. Ag has 4 Ge (2 at 2.73 and 2 at 2.76 Å), 2 Ag at 3.09 Å and 6 Gd (2 at 3.19 and 4 at 3.34 Å). Ge1 has 6 Ag at 2.76 Å and 3 Gd at 2.97 Å. Ge2 has 3 Ag at 2.73 Å and 6 Gd at 3.01 Å.", "Formation energy: −0.692 eV per atom, from ferromagnetic hcp Gd (space group P6_3/mmc), fcc Ag (space group Fm-3m) and Ge (space group Fd-3m).", "Magnetism: undecided, since the lowest states are too close to rank with confidence. One has a net moment of 2.4 μB per formula unit, and the results here are for another, which is antiferromagnetic, with no net moment. Spins are opposed in 1/3 of the Gd–Gd pairs at 3.72 Å and in none at 4.22 Å. The spins form (100) layers 1.0 to 2.6 Å apart, three up and three down. The moments within atomic spheres, whose radii are about 0.4 of each atom's shortest bond and so grow with it, are Gd ±7.09; Ge2 ±0.07 and ±0.02 μB.", "This is the lowest state found from nine collinear starts. On the structure relaxed from parallel spins, rougher runs with fewer k-points give the states these energies in meV per Gd, by the share of Gd–Gd pairs that are opposed: this order (1/3 at 3.72 Å, none at 4.22 Å and 2/3 at 5.15 Å), −10.2; 2/3 at 3.72 Å, none at 4.22 Å and 2/3 at 5.15 Å, −8.5; 2/3 at 3.72 Å, none at 4.22 Å and none at 5.15 Å, −5.8; none at 3.72 Å, all at 4.22 Å and none at 5.15 Å, −3.7; parallel, 0. With the full k-points, and relaxed only where that promised a gain, this state lies 11.1 meV per Gd below parallel spins. Relaxing this order promised next to no gain, so its structure is the one to which the parallel start relaxed. The list leaves out further states, from −3.0 up.", "Band gap (r²SCAN+rVV10): none, as the valence and conduction bands overlap, by at least 0.29 eV. The density of states at the Fermi level, averaged over about 0.1 eV, is 0.08 per eV per atom."]}, "run_times": {"this_calculation": ["r²SCAN+rVV10 single point, 5 runs (9 atoms, spin-polarised): from 14 s (96 k-points) to 21 s (360 k-points, light settings) on 4 vCPUs (AMD EPYC), summing to 84 s.", "r²SCAN+rVV10 single point, 12 runs (spin-polarised): from 8 s (9 atoms, 225 k-points, light settings) to 68 s (18 atoms, 288 k-points) on 16 vCPUs (AMD EPYC), summing to 6.0 min.", "r²SCAN+rVV10 relaxation (9 atoms, 225 k-points, spin-polarised, 5 steps): 20 s on 16 vCPUs (Intel Xeon).", "r²SCAN+rVV10 single point with band energies, 3 runs (18 atoms, 288 k-points, spin-polarised): from 92 s (bands at 19 k-points) to 5.8 min (bands at 182 k-points) on 16 vCPUs (AMD EPYC), summing to 9.3 min.", "Together these used 4.2 vCPU-hours."]}}